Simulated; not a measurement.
{"formula": "Sr2TbAlSe5", "space_group": "Cmc2_1", "property": "self-trapping of a carrier as a small polaron", "of": {"carrier": "hole"}, "method": {"name": "r²SCAN+rVV10 supercell at one k-point, searched from several distortions in PBEsol, with the carrier's self-interaction avoided by taking its energy from an orbital of the distorted, neutral cell and its forces from a run with a twentieth of it, and corrected for the cell's size", "program": "VASP 6.6.1, with our DFT code for the permittivities, and pydefect 0.10.1 for the correction", "known_error": "In 34 cases in oxides and halides, of which only three were free holes, it agreed with measurement on whether a carrier traps itself."}, "notes": ["Only a few of the crystal's bonds and sites were distorted, so a trap elsewhere isn't ruled out.", "The remaining notes are on the crystal's structure and ground state.", "Tb is calculated as trivalent, with its 4f electrons held in the core, so their moment and levels are left out. Its PAW file is pslibrary's, regenerated with an added f projector that was set by agreement with VASP.", "The gap in r²SCAN+rVV10 is usually too narrow, but the 4f levels that are left out, above all Pr's and Tb's, can really lie inside a wide gap, and make the real one narrower still."], "caution": "Some of these results are doubtful; see the notes after them.", "values": {"trapping_energy_eV": 0.0}, "structure": {"cell": {"a": 4.088, "b": 18.367, "c": 12.823}, "sites": [["Sr", "4a", 0, 0.1168, 0], ["Sr", "4a", 0, 0.1248, 0.3561], ["Tb", "4a", 0, 0.2064, 0.655], ["Al", "4a", 0, 0.4425, 0.2549], ["Se", "4a", 0, 0.0423, 0.6505], ["Se", "4a", 0, 0.2941, 0.0053], ["Se", "4a", 0, 0.3166, 0.3137], ["Se", "4a", 0, 0.356, 0.6761], ["Se", "4a", 0, 0.4975, 0.9148]], "relaxed_in": "r²SCAN+rVV10", "starting_structure": "a calculated one from the Alexandria database"}, "ground_state": {"method": "r²SCAN+rVV10", "program": "our DFT code", "energy_above_hull_meV_per_atom": 8, "magnetic_order_without_4f_moments": "none"}, "notes_on_the_results": {"notes": ["The supercell has 54 atoms, and its images lie 11.0 Å apart. In that cell, at one mean-value k-point, away from Γ, VASP relaxed five starting distortions with PBEsol, and then with r²SCAN+rVV10 the two lowest that stayed localised and the likeliest that didn't. In r²SCAN+rVV10, at that k-point, the undistorted cell's highest filled orbital is 92% on Se, counting only what lies within spheres about the atoms.", "No self-trapped hole was found. Held on a pair of Se that were 4.09 Å apart, it costs 0.07 eV more than a free hole at the valence-band top, and is on the verge of spreading out. So the trapping energy is given as 0, though that cost is within this method's error. A large polaron, wider than the cell, isn't ruled out.", "A starting distortion around a single atom was calculated for Se, and for no other element. A lower state may have been missed, since the starting structures covered three of the five sites of Se. The 4f shell of Tb is frozen, so the hole can't go into it here. If it does in the real crystal, it is trapped more deeply."]}, "run_times": {"this_property": ["Our DFT code, r²SCAN single point, 2 runs (18 atoms): 32 s (20 k-points) and 84 s (80 k-points) on 4 vCPUs (Intel Xeon).", "Our DFT code, r²SCAN single point with band energies (18 atoms, 20 k-points, bands at 48 k-points): 29 s on 16 vCPUs (Intel Xeon).", "Our DFT code, r²SCAN single point with band energies (18 atoms, 20 k-points, bands at 9 k-points): 26 s on 4 vCPUs (Intel Xeon).", "Our DFT code, r²SCAN DFPT Γ-point phonons, permittivity and Born charges with their ground state (18 atoms, 40 k-points, 384-point k-mesh for the field's response in a reduced basis): 40 min on 16 vCPUs (Intel Xeon).", "pydefect, finite-size charge corrections, 8 runs: 2 to 4 s each on 4 vCPUs (AMD EPYC), summing to 21 s."]}}